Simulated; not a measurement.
{"formula": "Yb4Cu2Sn5", "space_group": "Pmmn", "property": "plasma frequency and Fermi velocity", "method": {"name": "r²SCAN", "program": "The DFT code and BoltzTraP2 26.3.1", "known_error": "In our tests on 28 metals, its plasma frequencies missed the measured ones by 13% in the median and were mostly too high, most of all in the magnets Fe and FeSn, at 1.7 and 2.6 times the measured."}, "notes": ["These are the figures of the magnetic order that is given, and can change much with that order.", "The remaining notes are on the crystal's structure and ground state.", "r²SCAN binds trivalent Yb too weakly, by about 0.6 eV for each Yb atom beyond its usual error, and divalent YbCl₂ by 0.4, in our tests against measurement. It also puts Yb's filled 4f levels too high, which narrows the gap of a compound of divalent Yb or closes it."], "caution": "Some of these results are doubtful; see the notes after them.", "structure": {"origin_choice": 2, "cell": {"a": 4.447, "b": 13.902, "c": 8.666}, "sites": [["Yb", "2a", 0.25, 0.25, 0.134], ["Yb", "2a", 0.25, 0.25, 0.7], ["Yb", "4e", 0.25, 0.5061, 0.7921], ["Cu", "4e", 0.25, 0.6055, 0.3834], ["Sn", "2b", 0.25, 0.75, 0.5971], ["Sn", "4e", 0.25, 0.0875, 0.4405], ["Sn", "4e", 0.25, 0.6444, 0.0846]], "relaxed_in": "r²SCAN", "starting_structure": "a measured one from the Crystallography Open Database"}, "values": {"plasma_frequency_eV": null, "rms_fermi_velocity_1e5_m_per_s": null, "resistivity_times_mean_free_path_1e-16_ohm_m2": null}, "ground_state": {"method": "r²SCAN", "program": "dft", "energy_above_hull_meV_per_atom": 0, "magnetic_order": "antiferromagnetic", "kind_of_order_is_decided_in_this_method": false}, "notes_on_the_results": {"notes": ["The sums over the Fermi surface are at 300 K, without spin–orbit coupling. The plasma frequency is Drude's, unscreened. All electrons are taken to have one mean free path λ, which isn't calculated. Correlations that make electrons heavier are left out. The figures below failed a check, so they are only a guide, and aren't given as values.", "The plasma frequency is 2.30 eV along a, 2.01 along b and 1.14 along c, with a root mean square of 1.89. The root-mean-square velocity is 1.80 × 10⁵ m/s. On their own k-mesh, these sums have 1.02 states per eV and atom at the Fermi level.", "The resistivity times λ is 21.5 × 10⁻¹⁶ Ω m² along a, 28.5 along b and 60.6 along c, with a harmonic mean of 30.6.", "These figures aren't settled: between the two densest k-meshes that were used, the lowest, the middle and the highest plasma frequency differ by 0.03, 0.35 and 0.34 eV, and their root mean square by 14%.", "These figures fail our check of the slopes at some points, where the interpolated ones are about 11% too shallow.", "The remaining notes are on the crystal's structure and ground state.", "The magnetic order is undecided, since the lowest states are too close to rank with confidence. DFT often gives a metal weak moments that the real one lacks, so this one's may not be real.", "Spin–orbit coupling takes the ground state's density of states at the Fermi level from 1.01 to 3.28 per eV per atom. So large a change may come from a sharp peak, and is then unreliable.", "Spin–orbit coupling takes the ground state's largest spin moment from 0.28 to 0.12 μB."]}, "run_times": {"this_property": ["r²SCAN single point with band energies, 31 runs (44 atoms, 90 k-points, spin-polarised): from 2.4 min (bands at 30 k-points) to 18 min (bands at 104 k-points) on 16 vCPUs, summing to 3.4 h.", "BoltzTraP2, band interpolation and Boltzmann transport, 5 runs (44 atoms, 202 bands): from 13 s (30 irreducible k-points) to 80 s (1,130 irreducible k-points) on 4 vCPUs (AMD EPYC), summing to 2.7 min.", "Together these used 55 vCPU-hours."]}}